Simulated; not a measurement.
{"formula": "LaIr2As2", "space_group": "P4/nmm", "property": "orbital make-up of the electronic states", "method": {"name": "r²SCAN, with Löwdin's projections of the states", "program": "our DFT code", "known_error": "In our tests on 61 crystals, our DFT code and VASP agreed within 0.05 eV on a centre and 1 point on a share nine times in ten, but another choice of orbitals often changes a share by 10 to 60% of itself, and typically moves a centre by 0.1 eV, or by 0.3 for an early metal's d and 0.7 for a metal's p."}, "notes": ["Our DFT code projects the states on free atoms' orbitals, made orthogonal by Löwdin's method, and our own script averages over energy, so counts and shares are approximate.", "A shell's centre is the mean energy of the middle 80% of its filled states, over all its element's atoms, and its marks are the means around their 10% and 90% points. Its count includes its share of the bonds, so a formally empty shell has one too.", "Energies are from the Fermi level, and states are counted down to −12 eV, or −17 for La 5d, As 4s and As 4p. A shell may have gaps between its marks, so its centre is a mean and needn't be a level. Weight in a distant band can pull a mark far out, and the centre too.", "Densities of states are of both spins, and are converged to about 5%, except beside narrow peaks and in dips. Those at the Fermi level are averaged over about 0.1 eV, so beside a steep edge they take in its tail.", "The rest of the states lies in shells that aren't named, such as most elements' outer s, or in no orbital, as between the atoms. Most metals' empty p shells aren't projected on, so their neighbours' counts and shares take in part of that weight.", "The d shell of La is wide enough to take in part of the neighbours' states, so its weight in the filled states and at the Fermi level can be too high.", "The f shell of La is empty in the free atom, so its count is mixed in from other states, and its weight in the filled states and at the Fermi level depends much on the projection.", "These states are calculated without spin–orbit coupling, which would split Ir 5d."], "structure": {"origin_choice": 2, "cell": {"a": 4.318, "c": 10.019}, "sites": [["La", "2c", 0.25, 0.25, 0.2544], ["Ir", "2a", 0.75, 0.25, 0], ["Ir", "2c", 0.25, 0.25, 0.616], ["As", "2b", 0.75, 0.25, 0.5], ["As", "2c", 0.25, 0.25, 0.8615]], "relaxed_in": "r²SCAN", "starting_structure": "a calculated one from the Materials Project"}, "values": {"filled_shells": {"La 5d": {"electrons_per_atom": 2.3, "centre_eV": -3.0, "lower_mark_eV": null, "upper_mark_eV": -0.4}, "La 4f": {"electrons_per_atom": 0.2, "centre_eV": -1.99, "lower_mark_eV": -5.3, "upper_mark_eV": -0.2}, "Ir 5d": {"electrons_per_atom": 7.9, "centre_eV": -3.27, "lower_mark_eV": -5.7, "upper_mark_eV": -1.3}, "As 4s": {"electrons_per_atom": 1.5, "centre_eV": -12.25, "lower_mark_eV": -13.3, "upper_mark_eV": -6.4}, "As 4p": {"electrons_per_atom": 3.4, "centre_eV": -4.84, "lower_mark_eV": -7.0, "upper_mark_eV": -1.2}}, "states_at_the_fermi_level_per_eV_per_atom": 0.46, "mean_states_per_eV_per_atom_in_ranges_from_the_fermi_level": {"−1.5 to 0 eV": 0.51, "−0.3 to 0 eV": 0.47, "0 to 0.3 eV": 0.44, "0 to 1.5 eV": 0.4}, "shares_at_the_fermi_level_percent": {"Ir 5d": 40, "As 4p": 22, "La 5d": 20, "La 4f": 5, "As 4s": 4, "the rest": 8}, "states_at_the_fermi_level_per_eV_per_atom_of_its_element": {"La 5d": 0.46, "La 4f": 0.11, "Ir 5d": 0.47, "As 4s": 0.046, "As 4p": 0.26}}, "ground_state": {"method": "r²SCAN", "program": "our DFT code", "energy_above_hull_meV_per_atom": 9, "magnetic_order": "none"}, "notes_on_the_results": {"notes": ["Part of La 5d lies far down, among the s bands, which pull its lower mark down to −9.4 eV, so that isn't given as a value.", "Within 1.5 eV of the Fermi level the density of states, per eV and atom and averaged over about 0.1 eV, is highest (0.72) at the lower end of that range. Within 1.5 eV of the Fermi level it is lowest (0.26) at the upper end of that range."]}, "run_times": {"this_property": ["Our DFT code, r²SCAN single point with density of states (10 atoms, 256 k-points, 1,575-point k-mesh for the density of states): 11 s on 16 vCPUs (AMD EPYC)."]}}